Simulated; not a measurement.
{"formula": "SrAgGaGe2", "space_group": "I-4m2", "property": "electric field gradients and quadrupole couplings", "method": {"name": "r²SCAN", "program": "dft", "known_error": "In our tests on 74 crystals, 83 quadrupole couplings of various elements lay typically 10% from the measured ones, and within 25% four times in five, though small ones can be far off."}, "notes": ["The gradients are for atoms at rest. Vzz is the tensor's principal value of largest size. A coupling is the size of eQVzz/h, for the isotope's tabulated quadrupole moment Q (Stone, IAEA, INDC(NDS)-0833, 2021)."], "caution": "Some of these results are doubtful; see the notes after them.", "values": {"sites": {"Sr": {"Vzz_1e21_V_per_m2": 1.5, "asymmetry": 0.0, "isotope": "87Sr", "quadrupole_coupling_size_MHz": 11.1, "highest_NQR_line_MHz": 1.85}, "Ag": {"Vzz_1e21_V_per_m2": -3.92, "asymmetry": 0.0}, "Ga": {"Vzz_1e21_V_per_m2": -5.9, "asymmetry": 0.0, "Vzz_axis": "along c", "isotope": "69Ga", "quadrupole_coupling_size_MHz": 24.4, "highest_NQR_line_MHz": 12.2}, "Ge": {"Vzz_1e21_V_per_m2": -8.52, "asymmetry": 0.0, "isotope": "73Ge", "quadrupole_coupling_size_MHz": 40.4, "highest_NQR_line_MHz": 6.73}}}, "structure": {"cell": {"a": 4.511, "c": 10.633}, "sites": [["Sr", "2a", 0, 0, 0], ["Ag", "2c", 0, 0.5, 0.25], ["Ga", "2d", 0, 0.5, 0.75], ["Ge", "4e", 0, 0, 0.3831]], "relaxed_in": "r²SCAN", "starting_structure": "a calculated one from the Alexandria database"}, "ground_state": {"method": "r²SCAN", "program": "dft", "energy_above_hull_meV_per_atom": 46, "magnetic_order": "none"}, "notes_on_the_results": {"notes": ["By Löwdin's projections, Ga's p orbital along the axis of Vzz holds 0.74 electrons, and the two across it 0.65 each on average. These counts move charge from anions to cations, so they compare only between sites with like neighbours, and to about 0.03 electron. In our tests an imbalance of under 0.2 electron followed the gradient poorly.", "At Sr, Ag and Ge, a coarser mesh of k-points may change the gradient by up to a quarter, or by 0.04 × 10²¹ V/m² where it is small."]}, "run_times": {"this_property": ["r²SCAN single point with electric field gradients, 2 runs (5 atoms): 20 s (1,728 k-points) and 37 s (3,888 k-points) on 4 vCPUs (AMD EPYC).", "r²SCAN single point (5 atoms, 864 k-points): 22 s on 4 vCPUs (AMD EPYC).", "Together these used 5.3 vCPU-minutes."]}}